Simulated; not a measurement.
{"formula": "GaVO4", "space_group": "I-4", "property": "Pockels effect", "method": {"name": "r²SCAN perturbation theory for χ⁽²⁾, the Raman tensors, the Born charges and the vibrations at Γ, in a clamped cell at 0 K and at low optical frequency", "program": "The DFT code, with our own scripts for combining those by Veithen, Gonze and Ghosez's formula", "known_error": "In our tests on ten bulk crystals with gaps over 1.5 eV in r²SCAN, a main entry was typically 16% from the measured one and 0.6 to 1.3 times it, but three or four times off against films of AlN and GaN, and other entries were rougher."}, "notes": ["r is in Voigt's notation, with x, y and z along a, b and c. Symmetry gives the entries that aren't listed, and all change sign in the inverted crystal.", "Each largest value is over all polarisations of the light and directions of the field. The field's sense, which isn't given, is the one that makes r positive, and its parts' signs follow that.", "A field E changes the refractive index n by −n³rE/2.", "The remaining notes are on the crystal's structure and ground state.", "In our tests on thirteen oxides of pentavalent V, the gap in r²SCAN was from 13% narrower than the measured one to 30% wider, and more often wider."], "structure": {"cell": {"a": 5.391, "c": 8.034}, "sites": [["Ga", "2a", 0, 0, 0], ["V", "2c", 0, 0.5, 0.25], ["O", "8g", 0.0981, 0.2597, 0.1292]], "relaxed_in": "r²SCAN", "starting_structure": "a calculated one, made by putting other elements into a structure from the Materials Project or the Crystallography Open Database and relaxing it with the learned potential PET-OMat"}, "values": {"largest_r_pm_per_V": 1.87, "largest_n3r_pm_per_V": 8.68, "largest_n3r_over_the_permittivity_along_the_field_pm_per_V": 1.58, "of_the_largest_r": {"light_polarised": "at θ = 62° from z and φ = 19° from x", "field": "at θ = 41° from z and φ = 50° from x", "electrons_part_pm_per_V": 1.75, "ions_part_pm_per_V": 0.12, "clamped_permittivity_along_the_field": 5.53, "vibrations_that_give_most": [{"frequency_cm-1": 857, "part_pm_per_V": -0.3, "kinetic_energy": "76% on O and 24% on V"}, {"frequency_cm-1": 243, "part_pm_per_V": 0.29, "kinetic_energy": "54% on O and 40% on Ga"}, {"frequency_cm-1": 274, "part_pm_per_V": 0.15, "kinetic_energy": "45% on O, 38% on Ga and 18% on V"}]}, "r_pm_per_V": {"r13": -1.42, "r41": -1.39, "r63": -1.1, "r51": -0.54}, "electrons_parts_pm_per_V": {"r13": -1.09, "r41": -1.18, "r63": -1.2, "r51": -1.07}, "ions_parts_pm_per_V": {"r13": -0.33, "r41": -0.21, "r63": 0.11, "r51": 0.53}, "refractive_indices_for_light_polarised": {"across c": 1.665, "along c": 1.68}}, "ground_state": {"method": "r²SCAN", "program": "dft", "energy_above_hull_meV_per_atom": 37, "magnetic_order": "none"}, "notes_on_the_results": {"notes": ["The electrons' response keeps r²SCAN's own gap, which is about 3.9 eV on its k-mesh, though a mesh can miss the band edges. The cell is clamped, as above its acoustic resonances, so the part that a piezoelectric strain adds is left out.", "The product n³r is largest for about the same light and field as r.", "The ratio of n³r to the clamped permittivity along the field is largest for about the same light and field as n³r. That permittivity is 5.48.", "The remaining notes are on the crystal's structure and ground state.", "The crystal lies 37 meV per atom above another structure of this formula, one built by analogy with a form of InVO₄, in space group Cmcm."]}, "run_times": {"this_property": ["r²SCAN DFPT Raman tensors and χ⁽²⁾ with their ground state (6 atoms, 3×3×3 k-mesh, 4×4×4 k-mesh for the density and further k-points of its own for the field's response): 13 s on 16 vCPUs (AMD EPYC).", "r²SCAN DFPT Γ-point phonons, permittivity and Born charges with their ground state (6 atoms, 75 k-points, further k-points of its own for the field's response): 31 s on 4 vCPUs (AMD EPYC).", "Together these used 5.5 vCPU-minutes."]}}